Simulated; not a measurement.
{"formula": "Ba2SrCa", "space_group": "Pmmm", "property": "optical response and colour of a metal", "method": {"name": "r²SCAN", "program": "dft", "known_error": "In our tests on 21 metals, its reflectance near 633 nm missed the measured one by 4 percentage points in the median, but by 19 to 28 in copper, TiN and AuAl₂, and in an earlier test by 38 in VN."}, "notes": ["The spectrum is that of independent particles, without local fields or spin–orbit coupling. The free electrons' damping isn't calculated, but taken as 0.1 eV. The transitions between bands are smeared by 0.1 eV, and their lifetimes, which would smooth peaks and dips, are left out.", "A reflectance is a flat surface's at normal incidence, and the colour is that of its mirror reflection in daylight. They and ε are means over polarisations. The film is free-standing and has that mean ε, and the sunlight is AM1.5G. The sphere is far smaller than the wavelength, and a value for a range is a mean over photon energy.", "These are the figures of the magnetic order that is given, and can change much with that order. The plasma energy and colour can be far off if the moments are false.", "The lowest plasmon is taken as the first energy at which ε₁ rises through zero with an ε₂ under 2, or under 5 if that zero is sharp. The strongest peak of energy loss can lie far higher."], "caution": "The crystal's structure or ground state is in some doubt; see the notes after the results.", "values": {"unscreened_plasma_energy_of_free_electrons_eV": 2.21, "least_unscreened_plasma_energy_over_polarisations_eV": 2.06, "polarisation_of_plasmon_and_onset": "along a", "lowest_plasmon_eV": 7.19, "interband_onset_eV": null, "reflectance_percent": {"450 nm": 50, "550 nm": 56, "633 nm": 58, "650 nm": 59}, "permittivity_at_633_nm": {"ε1": -5.5, "ε2": 7.0}, "interband_ε2": {"0.5 eV": 47, "0.75 eV": 29, "1 eV": 22, "1.25 eV": 17, "1.5 eV": 13, "2 eV": 6.7, "3 eV": 2.9, "5 eV": 1.9}, "plasmonic_quality_−ε1/ε2_at_633_nm": 0.79, "colour_CIELAB": {"L*": 80, "a*": -2, "b*": 6, "C*": 6}, "sunlight_absorbed_by_an_opaque_piece_percent": 42, "daylight_through_a_10_nm_film_percent": 54, "width_of_hyperbolic_range_eV": 0.0, "absorption_of_a_small_sphere_in_water_um2_per_um3": {"400 to 700 nm": 57, "700 to 1350 nm": 9.7}, "mean_interband_ε2_from_800_to_2500_nm": 23}, "structure": {"cell": {"a": 5.056, "b": 6.896, "c": 6.628}, "sites": [["Ba", "1a", 0, 0, 0], ["Ba", "1d", 0.5, 0, 0.5], ["Sr", "1f", 0.5, 0.5, 0], ["Ca", "1g", 0, 0.5, 0.5]], "relaxed_in": "r²SCAN", "starting_structure": "a calculated one from the Alexandria database"}, "ground_state": {"method": "r²SCAN", "program": "dft", "energy_above_hull_meV_per_atom": 30, "magnetic_order": "ferromagnetic"}, "notes_on_the_results": {"notes": ["The free electrons' plasma energy is 2.21 eV (2.5 along a, 2.1 along b and 2.1 along c). The plasmon is given for light polarised along a, where the crystal conducts best. With the transitions between bands, the lowest plasmon lies at 7.19 eV, where that polarisation's ε₁ rises through zero and ε₂, with the free electrons' part, is 0.37. By axis, the lowest plasmons are: 7.19 eV along a, 7.27 eV (a zero at 3.83 eV is too damped) along b and 6.93 eV (a zero at 3.88 eV is too damped) along c.", "For light polarised along a, the ε₂ of the transitions between bands is already over 1 at 0.3 eV, the lowest energy that is looked at, so no onset is given. A clear window, in which it stays under 1 just above the plasmon, is looked for only where the plasmon lies under 5 eV.", "At 633 nm, depending on the polarisation, it reflects 62% along a, 52% along b and 61% along c, a contrast of 10 points.", "Between 0.5 and 5 eV, a small sphere of it in water absorbs with its most prominent peak at 2.76 eV, where its cross-section for each volume is 89 μm² per μm³ and ε is −3.1 + 2.9i for the polarisation that absorbs most. The sphere's plasmon needs ε₁ near −3.5 and a small ε₂.", "From 6.94 eV to 7.26 eV, ε₁ is negative for one polarisation and positive for another, and that is the widest of several such stretches. But to count as hyperbolic it has to be larger in size than ε₂ in both, and no such range is 0.05 eV wide. Within that stretch it comes nearest at 7.09 eV, where ε is −0.05 + 0.39i along a, −0.10 + 0.61i along b and 0.07 + 0.41i along c.", "The remaining notes are on the crystal's structure and ground state.", "DFT often gives a metal weak moments that the real one lacks, so this one's may not be real."]}, "run_times": {"this_property": ["r²SCAN single point with independent-particle optics (4 atoms, 882 k-points, 441-point k-mesh for the optics, 101 bands, k·p interpolation between the k-points, spin-polarised): 2.5 min on 16 vCPUs (Intel Xeon)."]}}